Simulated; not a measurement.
{"formula": "NaCaCrCl6", "space_group": "P-31c", "property": "orbital make-up of the electronic states", "method": {"name": "r²SCAN+U+rVV10 (U = 1 eV on Cr), with Löwdin's projections of the states", "program": "our DFT code", "known_error": "In our tests on eleven compounds of Cr to Ni, VASP's U, which acts on other orbitals than our DFT code's, gave the d states 1 to 9 points more of the valence edge, in one made the lowest empty state another band's, and moved the d states' centre up by up to 0.4 eV and the anion's p down by up to 0.6 in the five where those were compared, while another choice of orbitals often changes a share by 10 to 60% of itself."}, "notes": ["Our DFT code projects the states on free atoms' orbitals, made orthogonal by Löwdin's method, and our own script averages over energy, so counts and shares are approximate.", "A shell's centre is the mean energy of the middle 80% of its filled states, over all its element's atoms, and its marks are the means around their 10% and 90% points. Its count includes its share of the bonds, so a formally empty shell has one too.", "Energies are from the valence-band top, and states are counted down to −17 eV. A shell may have gaps between its marks, so its centre is a mean and needn't be a level. Weight in a distant band can pull a mark far out, and the centre too.", "The U lowers the filled states of the shell that it acts on and raises the empty ones, so these figures depend on its size.", "The shares of the highest filled and the lowest empty state are means over any states that are degenerate with them. Those within 0.3 eV can differ, since a flatter band nearby can outweigh that state.", "The rest of the states lies in shells that aren't named, such as most elements' outer s, or in no orbital, as between the atoms. Most metals' empty p shells aren't projected on, so their neighbours' counts and shares take in part of that weight.", "The empty d shell of Ca is projected on for the shares, and not for the counts.", "The d shell of Ca is wide enough to take in part of the neighbours' states, so its weight in the filled states can be too high.", "The remaining notes are on the crystal's structure and ground state.", "In our tests on five chlorides and bromides, the gap in r²SCAN with a U was up to 1.5 eV too narrow.", "r²SCAN+U+rVV10 can choose the wrong magnetic order, or give one to a crystal that really has none."], "caution": "The crystal's structure or ground state is in some doubt; see the notes after the results.", "values": {"filled_shells": {"Cr 3d": {"electrons_per_atom": 4.4, "centre_eV": -1.96, "lower_mark_eV": -4.3, "upper_mark_eV": -0.2}, "Cl 3p": {"electrons_per_atom": 5.6, "centre_eV": -1.63, "lower_mark_eV": -3.0, "upper_mark_eV": -0.4}}, "shares_within_0.3_eV_of_the_valence_band_top_percent": {"Cl 3p": 81, "Cr 3d": 18, "Ca 3d": 1, "the rest": 1}, "shares_within_0.3_eV_of_the_conduction_band_bottom_percent": {"Cr 3d": 61, "Cl 3p": 32, "Ca 3d": 1, "the rest": 6}, "shares_of_the_highest_filled_state_percent": {"Cl 3p": 71, "Cr 3d": 27, "the rest": 1}, "shares_of_the_lowest_empty_state_percent": {"Cr 3d": 62, "Cl 3p": 29, "Ca 3d": 1, "the rest": 8}, "other_spins_edge_below_the_valence_band_top_eV": 0.16, "other_spins_edge_above_the_conduction_band_bottom_eV": 1.29, "top_and_bottom_have_opposite_spins": false}, "structure": {"cell": {"a": 6.575, "c": 11.657}, "sites": [["Na", "2b", 0, 0, 0], ["Ca", "2c", "1/3", "2/3", 0.25], ["Cr", "2d", "2/3", "1/3", 0.25], ["Cl", "12i", 0.0403, 0.3753, 0.6315]], "relaxed_in": "r²SCAN+U+rVV10 (U = 1 eV on Cr)", "starting_structure": "a calculated one from the Alexandria database"}, "ground_state": {"method": "r²SCAN+U+rVV10", "program": "our DFT code", "energy_above_hull_meV_per_atom": 21, "magnetic_order": "ferromagnetic", "kind_of_order_is_decided_in_this_method": false}, "notes_on_the_results": {"notes": ["The remaining notes are on the crystal's structure and ground state.", "The magnetic order is undecided, since the lowest states are too close to rank with confidence."]}, "run_times": {"this_property": ["Our DFT code, r²SCAN+U+rVV10 single point with density of states, 2 runs (18 atoms, 75 k-points, 500-point k-mesh for the density of states, spin-polarised): 51 to 60 s each on 16 vCPUs (Intel Xeon).", "Of these, the runs added for the analysis of the shells (methods run: r²SCAN+U+rVV10) used 16 vCPU-minutes.", "Of these, the runs added for the analysis of the band edges (methods run: r²SCAN+U+rVV10) used 14 vCPU-minutes.", "A calculation may also rest on runs that weren't added for it."]}}